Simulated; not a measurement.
{"formula": "GaSnSe3", "space_group": "Cmc2_1", "property": "relaxed structure and formation energy", "method": {"name": "r²SCAN+rVV10", "program": "dft", "known_error": "On layered crystals in our tests, it missed measured formation enthalpies by 0.08 eV per atom and volumes by 1.9% on average. Its competing phases and elements may have used one too. Put on one zero, their energies agreed within 0.13 meV per atom in nine of ten, but about one magnetic run in fifty ended in another state."}, "notes": ["A learned potential took the relaxation's first steps, and DFT finished it. No distortion of lower symmetry was looked for, except any that an order of spins or orbitals brings, so the crystal may be unstable against one.", "The values with spin–orbit coupling rest on a further run, with no atom moved. All the others leave it out.", "The hull is built from a list of measured and predicted phases of these elements, in the same method. Most of those were relaxed by a learned potential and then loosely by DFT, which in a few left the potential's cell as it was.", "The states at the Fermi level are averaged over about 0.1 eV.", "A label such as Se1 counts that element's sites, in the structure's order.", "The formation energy is relative to α-Ga, grey Sn and trigonal Se.", "Our list of phases has no other structure of this formula, so none was compared."], "structure": {"cell": {"a": 3.882, "b": 20.573, "c": 6.619}, "sites": [["Ga", "4a", 0, 0.1198, 0], ["Sn", "4a", 0, 0.3365, 0.0608], ["Se", "4a", 0, 0.0956, 0.352], ["Se", "4a", 0, 0.2239, 0.8227], ["Se", "4a", 0, 0.4362, 0.3524]], "relaxed_in": "r²SCAN+rVV10", "before_relaxation": {"source": "a calculated one from the Alexandria database", "space_group": "Cmc2_1", "cell": {"a": 3.931, "b": 21.97, "c": 6.709}, "sites": [["Ga", "4a", 0, 0.1242, 0], ["Sn", "4a", 0, 0.3329, 0.0615], ["Se", "4a", 0, 0.1018, 0.3526], ["Se", "4a", 0, 0.223, 0.8251], ["Se", "4a", 0, 0.4283, 0.3503]]}}, "values": {"formation_energy_eV_per_atom": -0.514, "energy_above_hull_meV_per_atom": 66, "cohesive_energy_eV_per_atom": 3.43, "band_gap_eV": 0.0, "states_at_fermi_level_per_eV_per_atom": 0.25, "unenhanced_sommerfeld_coefficient_mJ_per_K2_per_mol_of_atoms": 0.59, "density_g_per_cm3": 5.35, "volume_Å3_per_atom": 26.43, "magnetic_order": "none", "formation_energy_with_spin_orbit_eV_per_atom": -0.509, "band_gap_with_spin_orbit_eV": 0.0, "states_at_fermi_level_with_spin_orbit_per_eV_per_atom": 0.25, "dimensions_of_bonding": 2, "is_polar": true, "nearest_neighbours_Å": {"Ga–Se": 2.38, "Sn–Se": 2.76}, "neighbours": {"Ga": "4 Se (1 at 2.38, 1 at 2.44 and 2 at 2.46 Å) [GaSe₄ tetrahedron, angles 103 to 131°]", "Sn": "6 Se at 2.76 to 2.88 Å [SnSe₆ octahedron, angles 84 to 98°]", "Se1": "1 Ga at 2.38 Å and 2 Sn at 2.76 Å", "Se2": "1 Ga at 2.44 Å and 3 Sn (1 at 2.80 and 2 at 2.88 Å)", "Se3": "2 Ga at 2.46 Å (104° apart) and 1 Sn at 2.82 Å"}, "shortest_distances_of_other_pairs_Å": {"Ga–Sn": 3.61, "Ga–Ga": 3.88, "Sn–Sn": 3.88}, "lowest_mixture_of_other_formulas": [{"formula": "Ga4SnSe7", "space_group": "Pc", "share_of_atoms": 0.4, "formation_energy_eV_per_atom": -0.664}, {"formula": "SnSe2", "space_group": "P-3m1", "share_of_atoms": 0.3, "formation_energy_eV_per_atom": -0.443, "structure_is_from": "the Materials Project"}, {"formula": "Ga2Sn2Se5", "space_group": "Pna2_1", "share_of_atoms": 0.3, "formation_energy_eV_per_atom": -0.604, "structure_is_by_analogy": true}], "energy_above_that_mixture_meV_per_atom": 66}, "notes_on_the_results": {"notes": ["Through its 4 Se, Ga shares edges with 2 Sn, and corners with 2 Ga (Ga–Se–Ga 104°) and 3 Sn. Through its 6 Se, Sn shares edges with 2 Ga and 2 Sn, and corners with 3 Ga and 4 Sn (Sn–Se–Sn 134°).", "The strongest bonds, judged by their lengths, form layers, and the shortest contact between those is Se–Se at 3.81 Å.", "No lower state came from starting with parallel or opposed spins.", "Its electrons could fill whole bands, but these overlap the next by at least 0.97 eV."]}, "run_times": {"relaxation_and_ground_state": ["The learned potential PET-MAD, first guess at the structure, which DFT may not use (10 atoms): 10 s on 4 vCPUs (AMD EPYC).", "r²SCAN+rVV10 single point, 2 runs (10 atoms): 22 s (120 k-points, light settings) and 24 s (36 k-points, spin-polarised) on 4 vCPUs (AMD EPYC).", "r²SCAN+rVV10 single point, 7 runs (spin-polarised, light settings): from 13 s (10 atoms, 120 k-points) to 26 s (20 atoms, 60 k-points) on 16 vCPUs, summing to 2.5 min.", "r²SCAN+rVV10 relaxation, 2 runs (10 atoms): 34 s (360 k-points, 3 steps) and 38 s (144 k-points, 9 steps) on 16 vCPUs (AMD EPYC).", "r²SCAN+rVV10 single point with band energies (10 atoms, 200 k-points, bands at 174 k-points): 29 s on 16 vCPUs (AMD EPYC).", "r²SCAN+rVV10 single point with density of states (10 atoms, 100 k-points, 800-point k-mesh for the density of states): 16 s on 16 vCPUs (AMD EPYC).", "r²SCAN+rVV10+SOC single point with density of states (10 atoms, 100 k-points, 800-point k-mesh for the density of states): 77 s on 16 vCPUs (AMD EPYC).", "Together these used 95 vCPU-minutes."]}}